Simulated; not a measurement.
{"material": "amorphous SiO₂/largely crystalline HfO₂ with an oxide layer of 75% Sc and 25% Al", "family": "dipole layers between amorphous silica and largely crystalline hafnia", "design": {"dopant": "Sc", "codopant": "Al", "share": 25}, "added_cations_1e14_per_cm2": {"Al": 1.81, "Sc": 5.44}, "method": "Learned potentials made this structure. NEP89 quenched the two films, and PET-MAD relaxed them, and then, with every mass set to 25 u, melted the middle of the stack at 5000 K, held it at 3200 K for 4.5 ps, cooled it to 1400 K in 9 ps and then to 100 K, and relaxed it. r²SCAN at 500 eV (PAW, Γ point, dipole correction) then relaxed it for up to 12 steps, towards 0.12 eV/Å. Atoms tagged 0 stayed where the potentials put them, and those tagged 2 moved as one body. The undoped stacks' and crystalline oxides' values were calculated beforehand in the DFT code, with the same PAW files. A threshold shift is the vacuum step of a blank, which is the same stack with a layer of HfO₂, less this stack's.", "check_against_measurements": "This method missed its check: for six elements, differences between mean shifts were 0.32 V off, where 0.25 was allowed and predicting no change gives 0.44. That supports a large change's direction, and not its size. The other quantities are unchecked. Measured with Al alone, in other stacks: +40 mV for each 10¹⁴/cm² (Suarez-Segovia et al., IEEE Electron Device Letters), and +0.12 V for 0.56 nm of its oxide (Zheng et al., IEEE Transactions on Electron Devices, 2022). Measured with Sc alone, in other stacks: −0.05 V for a whole film of its oxide, with fixed charge taken out (Adachi et al., ECS Transactions 11(4), 157, 2007).", "limits": "There is no silicon channel, gate metal or fixed charge, and the layer was put at the interface by hand. The potentials have no explicit long-range electrostatics. PET-MAD's energies favour large dipoles more than r²SCAN's do, so it probably exaggerates differences between layers. The slab's free faces can set its gap. The melt's height is fixed by an assumed volume for each oxide, which the added thickness mostly repeats.", "note": "This is one small glass. Its step scatters from glass to glass by 0.6 to 1.2 V, depending on the layer, so only the mean of many is a prediction. A state's shares are as the DFT code divides it among the atoms, and another division would give other shares.", "zero_of_the_shifts": "The blank only adds HfO₂ to HfO₂, which should shift nothing, yet its vacuum step lies 0.26 ± 0.05 V from that of the stack with no layer, for an unknown cause. So the zero of these shifts is unsure by about that much, and those from the blank were mostly more negative than the measured ones. This layer's mean shift is negative from the blank and positive from the stack with no layer, so the calculation doesn't show which way it moves a threshold.", "threshold_shift_of_all_cells_V": {"mean": -0.063, "standard_error": 0.067, "cells": 127, "mean_from_the_stack_with_no_layer": 0.198}, "r2SCAN": {"vacuum_step_hafnia_less_silica_eV": -1.887, "slab_gap_eV": 3.997, "highest_filled_state_shares": {"Si": 0.02, "O": 0.95, "Hf": 0.0, "Sc": 0.02, "Al": 0.0}, "lowest_empty_state_shares": {"Si": 0.0, "O": 0.39, "Hf": 0.6, "Sc": 0.0, "Al": 0.0}, "threshold_shift_V": 0.64, "largest_force_left_eV_per_angstrom": 0.079, "dopants": {"Al": {"effective_coordination_number": 4.43, "oxygen_bond_angstrom": 1.815, "share_of_its_oxygens_on_Si": 0.5, "share_of_its_oxygens_on_Hf": 0.62}, "Sc": {"effective_coordination_number": 4.83, "oxygen_bond_angstrom": 2.078, "share_of_its_oxygens_on_Si": 0.57, "share_of_its_oxygens_on_Hf": 0.57}}, "Si_O_Si_bridges": 37, "oxygens_on_one_Si": 23, "O_O_bonds": 0}, "structure_from_the_learned_potentials": {"cell_angstrom": [10.5, 10.5, 28.0], "elements": "Si O O O O O O Si O Si O O Si O Si Si O O O O O O O Si O Si Si Si O Si O O Si O Si O O O Si Si O O O O O O Si Si O O O O O O Si Si O O O O O Si Si O O O O Si O Si O Si Hf O O Hf O O Hf Hf Hf O O Hf O O Hf O O O O O O Hf Hf O O Hf O O O O O O O O Hf O O Hf O O Hf Hf O O Hf O O O O O O Hf O Hf O O O Hf O O O Hf Hf Hf Hf O O O O O Hf Hf O O O O O Sc O Sc O Al O Sc O O O Al O Sc Sc Sc", "tags": "11101010101011101001100101010110001111101001011000011100110100110100000121111222111222112121221211121112111222122122121122212111121221212121222211111111111111111111", "positions_angstrom": [[1.266, 3.292, 18.063], [3.901, 9.868, 10.104], [2.274, 4.141, 19.133], [4.388, 4.452, 5.953], [2.795, 8.064, 11.479], [7.135, 4.186, 5.886], [8.486, 10.174, 11.207], [8.097, 5.47, 6.262], [5.547, 2.139, 17.108], [2.338, 1.19, 5.698], [6.491, 1.13, 9.764], [5.652, 2.505, 7.331], [5.468, 6.298, 8.92], [6.879, 6.525, 9.705], [7.85, 4.9, 14.482], [0.326, 8.301, 8.323], [0.954, 6.405, 10.812], [5.387, 7.601, 7.931], [7.51, 8.94, 6.864], [10.14, 9.702, 13.36], [4.062, 3.956, 14.208], [2.685, 3.723, 7.666], [7.8, 0.941, 7.455], [3.988, 3.291, 12.75], [9.202, 10.196, 5.309], [7.066, 3.619, 11.738], [0.176, 9.542, 5.64], [0.312, 5.0, 15.695], [9.549, 5.746, 5.561], [7.363, 0.831, 11.211], [9.493, 4.548, 14.783], [5.148, 8.707, 5.669], [6.307, 1.23, 8.102], [0.181, 9.492, 7.255], [2.445, 9.353, 10.502], [7.922, 2.211, 11.81], [9.179, 5.537, 10.322], [2.841, 3.981, 11.788], [7.903, 5.291, 9.385], [5.132, 10.328, 5.926], [7.25, 3.692, 15.387], [1.743, 5.409, 5.726], [5.978, 4.854, 8.167], [5.47, 3.305, 11.974], [0.517, 6.892, 7.532], [3.441, 2.012, 9.528], [3.636, 8.014, 12.884], [0.481, 6.482, 5.958], [0.49, 7.967, 5.173], [2.345, 2.781, 5.24], [3.814, 0.568, 5.38], [9.313, 7.678, 11.898], [4.157, 6.08, 9.77], [0.77, 1.989, 13.032], [2.765, 4.144, 6.095], [6.256, 7.944, 6.6], [7.268, 3.999, 10.181], [5.082, 5.278, 16.687], [8.501, 5.274, 7.837], [1.735, 10.49, 11.473], [6.557, 0.323, 5.263], [7.849, 10.387, 6.194], [8.947, 9.142, 12.393], [1.599, 8.805, 9.239], [1.267, 0.123, 5.068], [1.023, 2.518, 9.433], [5.297, 0.058, 7.551], [2.272, 2.344, 8.411], [1.971, 1.234, 7.281], [5.749, 4.013, 6.777], [7.004, 6.656, 5.982], [9.963, 6.893, 10.615], [9.996, 2.192, 22.497], [4.931, 3.91, 18.851], [8.264, 2.416, 17.314], [9.114, 5.757, 18.746], [2.646, 6.102, 17.041], [3.598, 3.941, 22.923], [2.155, 7.439, 21.402], [4.746, 5.689, 22.489], [3.552, 5.687, 15.127], [10.308, 5.977, 16.9], [0.145, 8.317, 15.766], [9.994, 5.691, 22.505], [5.996, 5.69, 20.904], [6.038, 0.439, 22.871], [9.179, 2.296, 19.052], [0.393, 9.57, 17.976], [8.846, 7.442, 22.932], [2.917, 9.065, 17.112], [8.849, 0.448, 22.931], [2.833, 0.354, 19.268], [8.847, 3.94, 22.927], [4.745, 9.187, 22.495], [9.515, 9.041, 19.286], [0.745, 9.184, 20.92], [5.325, 10.11, 15.081], [1.39, 0.314, 13.716], [2.684, 2.348, 17.511], [0.789, 3.943, 22.87], [4.549, 7.572, 15.48], [7.295, 6.341, 14.902], [0.462, 1.807, 18.246], [3.273, 9.188, 21.108], [8.091, 7.561, 19.351], [2.62, 0.397, 15.35], [1.166, 7.629, 17.341], [8.525, 2.192, 21.108], [0.789, 0.441, 22.87], [7.411, 7.441, 21.398], [5.226, 0.011, 18.298], [3.598, 7.439, 22.922], [9.996, 9.191, 22.507], [6.327, 7.154, 16.526], [8.524, 9.193, 21.12], [3.27, 5.69, 21.106], [9.167, 9.538, 15.291], [0.752, 2.19, 20.914], [7.794, 9.112, 13.58], [7.561, 5.738, 17.473], [0.744, 5.694, 20.918], [3.276, 2.188, 21.113], [6.039, 3.946, 22.87], [6.549, 3.884, 17.426], [3.598, 0.437, 22.926], [3.954, 9.072, 18.928], [0.0, 7.268, 18.942], [8.486, 0.36, 19.302], [0.73, 3.605, 16.459], [7.412, 0.442, 21.403], [2.652, 7.438, 19.287], [8.523, 5.692, 21.117], [6.038, 7.436, 22.866], [3.855, 5.703, 18.578], [7.409, 3.943, 21.398], [4.238, 1.944, 18.662], [4.744, 2.19, 22.502], [6.128, 0.381, 12.161], [5.998, 2.196, 20.919], [1.531, 5.552, 14.827], [0.788, 7.442, 22.88], [5.999, 9.186, 20.913], [2.16, 3.939, 21.397], [2.161, 0.438, 21.399], [5.13, 8.502, 12.751], [10.307, 4.046, 18.791], [5.102, 7.418, 18.311], [3.527, 1.715, 12.533], [0.012, 0.657, 15.524], [1.686, 2.226, 11.264], [7.766, 3.917, 19.288], [6.446, 0.368, 16.602], [9.682, 7.982, 9.406], [3.682, 9.358, 15.433], [3.534, 6.416, 13.152], [1.625, 0.485, 17.123], [7.624, 4.602, 12.89], [7.546, 8.88, 16.532], [7.942, 0.758, 15.272], [6.088, 9.697, 13.509], [2.784, 8.94, 13.912], [9.123, 2.311, 15.538], [2.769, 5.905, 11.145], [4.499, 1.003, 10.827]]}, "structure_after_r2SCAN": {"cell_angstrom": [10.5, 10.5, 28.0], "elements": "Si O O O O O O Si O Si O O Si O Si Si O O O O O O O Si O Si Si Si O Si O O Si O Si O O O Si Si O O O O O O Si Si O O O O O O Si Si O O O O O Si Si O O O O Si O Si O Si Hf O O Hf O O Hf Hf Hf O O Hf O O Hf O O O O O O Hf Hf O O Hf O O O O O O O O Hf O O Hf O O Hf Hf O O Hf O O O O O O Hf O Hf O O O Hf O O O Hf Hf Hf Hf O O O O O Hf Hf O O O O O Sc O Sc O Al O Sc O O O Al O Sc Sc Sc", "tags": "11101010101011101001100101010110001111101001011000011100110100110100000121111222111222112121221211121112111222122122121122212111121221212121222211111111111111111111", "positions_angstrom": [[1.084, 3.131, 17.623], [3.998, 9.822, 9.983], [2.042, 4.021, 18.695], [4.388, 4.452, 5.953], [2.882, 8.001, 11.293], [7.135, 4.186, 5.886], [8.509, 10.103, 11.14], [8.097, 5.47, 6.262], [5.44, 1.998, 16.726], [2.338, 1.19, 5.698], [6.484, 1.085, 9.755], [5.652, 2.505, 7.331], [5.474, 6.291, 8.901], [6.862, 6.461, 9.735], [7.727, 4.895, 14.175], [0.326, 8.301, 8.323], [0.958, 6.349, 10.639], [5.387, 7.601, 7.931], [7.51, 8.94, 6.864], [10.265, 9.684, 13.167], [4.105, 3.871, 14.076], [2.685, 3.723, 7.666], [7.8, 0.941, 7.455], [3.971, 3.194, 12.64], [9.202, 10.196, 5.309], [7.004, 3.514, 11.563], [0.176, 9.542, 5.64], [0.228, 4.889, 15.287], [9.549, 5.746, 5.561], [7.373, 0.744, 11.172], [9.37, 4.549, 14.404], [5.148, 8.707, 5.669], [6.307, 1.23, 8.102], [0.181, 9.492, 7.255], [2.534, 9.315, 10.366], [7.9, 2.146, 11.774], [9.149, 5.471, 10.307], [2.846, 3.913, 11.694], [7.881, 5.234, 9.354], [5.132, 10.328, 5.926], [7.105, 3.644, 14.992], [1.743, 5.409, 5.726], [5.978, 4.854, 8.167], [5.417, 3.116, 11.797], [0.517, 6.892, 7.532], [3.39, 1.981, 9.555], [3.766, 7.952, 12.665], [0.481, 6.482, 5.958], [0.49, 7.967, 5.173], [2.345, 2.781, 5.24], [3.814, 0.568, 5.38], [9.389, 7.588, 11.856], [4.146, 6.025, 9.7], [0.713, 1.96, 12.88], [2.765, 4.144, 6.095], [6.256, 7.944, 6.6], [7.276, 3.857, 10.018], [5.024, 5.228, 16.393], [8.501, 5.274, 7.837], [1.836, 10.471, 11.316], [6.557, 0.323, 5.263], [7.849, 10.387, 6.194], [9.034, 9.068, 12.308], [1.638, 8.783, 9.156], [1.267, 0.123, 5.068], [0.97, 2.548, 9.352], [5.297, 0.058, 7.551], [2.272, 2.344, 8.411], [1.971, 1.234, 7.281], [5.749, 4.013, 6.777], [7.004, 6.656, 5.982], [9.957, 6.824, 10.54], [9.758, 2.03, 21.986], [4.724, 3.752, 18.431], [8.132, 2.262, 16.819], [9.002, 5.596, 18.362], [2.53, 5.957, 16.694], [3.36, 3.779, 22.413], [1.918, 7.278, 20.891], [4.509, 5.528, 21.979], [3.481, 5.616, 14.855], [10.285, 5.829, 16.553], [0.366, 8.064, 15.252], [9.756, 5.53, 21.995], [5.758, 5.528, 20.394], [5.8, 0.277, 22.361], [8.979, 2.134, 18.576], [-0.166, 9.491, 17.25], [8.609, 7.281, 22.422], [2.742, 8.904, 16.788], [8.612, 0.286, 22.421], [2.62, 0.212, 18.79], [8.61, 3.778, 22.417], [4.507, 9.025, 21.985], [8.754, 8.885, 18.407], [0.508, 9.023, 20.41], [5.465, 9.902, 14.984], [1.539, 0.315, 13.478], [2.515, 2.241, 17.114], [0.551, 3.781, 22.36], [4.502, 7.488, 15.271], [7.159, 6.33, 14.631], [0.284, 1.652, 17.825], [3.036, 9.026, 20.597], [7.603, 7.291, 18.844], [2.72, 0.32, 15.166], [1.035, 7.476, 17.02], [8.287, 2.031, 20.598], [0.552, 0.28, 22.36], [7.173, 7.28, 20.888], [5.059, -0.13, 17.903], [3.36, 7.278, 22.412], [9.759, 9.029, 21.997], [6.248, 7.029, 16.311], [8.286, 9.032, 20.61], [3.032, 5.528, 20.596], [9.444, 9.442, 15.181], [0.515, 2.029, 20.404], [7.92, 8.962, 13.511], [7.537, 5.533, 17.029], [0.506, 5.533, 20.408], [3.039, 2.027, 20.603], [5.801, 3.785, 22.36], [6.422, 3.75, 16.978], [3.361, 0.276, 22.416], [3.82, 8.936, 18.56], [-0.408, 7.296, 18.489], [7.948, 0.278, 18.729], [0.534, 3.445, 16.026], [7.174, 0.281, 20.893], [2.387, 7.3, 18.837], [8.285, 5.531, 20.607], [5.8, 7.274, 22.356], [3.7, 5.552, 18.253], [7.171, 3.781, 20.888], [4.088, 1.807, 18.242], [4.507, 2.028, 21.992], [6.158, 0.279, 12.133], [5.761, 2.034, 20.409], [1.49, 5.352, 14.437], [0.55, 7.28, 22.369], [5.761, 9.024, 20.403], [1.922, 3.778, 20.887], [1.924, 0.277, 20.889], [5.288, 8.348, 12.567], [10.099, 3.87, 18.345], [4.909, 7.273, 18.027], [3.459, 1.627, 12.521], [0.139, 0.627, 15.206], [1.652, 2.235, 11.14], [7.56, 3.714, 18.82], [6.594, 0.379, 16.432], [9.669, 7.97, 9.384], [3.732, 9.27, 15.224], [3.575, 6.36, 12.944], [1.54, 0.327, 16.811], [7.458, 4.653, 12.591], [7.737, 8.776, 16.564], [8.053, 0.582, 14.975], [6.224, 9.519, 13.411], [2.94, 8.947, 13.641], [9.186, 2.166, 15.057], [2.745, 5.841, 11.019], [4.497, 0.936, 10.819]]}, "run_times": ["melt and quench of 2 cells with the learned potential PET-MAD, 64 runs (164 atoms): 2,057 to 5,938 s each on 4 vCPUs (AMD EPYC, Intel Xeon).", "r²SCAN relaxation, 128 runs (164 atoms): 103 to 852 s each on 16 vCPUs (AMD EPYC, Intel Xeon).", "HSE06 single point, 4 runs (164 atoms): 403 to 654 s each on 16 vCPUs (AMD EPYC)."]}